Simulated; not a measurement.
{"formula": "La4Zn3Ge", "space_group": "P4/mmm", "property": "Bader charges", "method": {"name": "r²SCAN, with Bader's analysis of the density", "program": "our DFT code", "known_error": "In our tests on over 100 crystals, our DFT code's and VASP's mean charges of an element differed by 0.01 e in the median, and by about 0.3 e at most, in perchlorates, where our DFT code's match a calculation with all the electrons."}, "notes": ["Sites are numbered by element in the order of the structure's list, and are given only where an element's atoms differ by 0.05 e or more.", "A Bader charge is not an oxidation state: in a salt it's usually smaller, and in an alloy it also counts how the atoms share the space.", "Our own script averages the atoms' charges, and gives any maximum of the density on a bond between two like atoms of a non-metal or metalloid to those atoms.", "Electrons between the atoms, as in an electride, count as an atom's unless the density has a maximum there."], "values": {"mean_charges_e": {"La": 1.18, "Zn": -1.05, "Ge": -1.55}, "charges_of_unlike_sites_e": {"La1": 1.12, "La2": 1.23, "Zn1": -1.14, "Zn2": -1.01}, "mean_basin_volumes_Å3": {"La": 25.2, "Zn": 27.8, "Ge": 28.7}}, "structure": {"cell": {"a": 3.841, "c": 14.441}, "sites": [["La", "2g", 0, 0, 0.1251], ["La", "2g", 0, 0, 0.3883], ["Zn", "1c", 0.5, 0.5, 0], ["Zn", "2h", 0.5, 0.5, 0.2485], ["Ge", "1d", 0.5, 0.5, 0.5]], "relaxed_in": "r²SCAN", "starting_structure": "a calculated one from the Alexandria database"}, "ground_state": {"method": "r²SCAN", "program": "our DFT code", "energy_above_hull_meV_per_atom": 90, "magnetic_order": "none"}, "run_times": {"this_property": ["Our DFT code, r²SCAN single point with Bader charges (8 atoms, 400 k-points): 44 s on 4 vCPUs (Intel Xeon)."]}}